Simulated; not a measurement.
{"formula": "Pd3InSb2", "space_group": "Cmcm", "property": "optical response and colour of a metal", "method": {"name": "r²SCAN", "program": "dft", "known_error": "In our tests on 21 metals, its reflectance near 633 nm missed the measured one by 4 percentage points in the median, but by 19 to 28 in copper, TiN and AuAl₂, and in an earlier test by 38 in VN."}, "notes": ["The spectrum is that of independent particles, without local fields or spin–orbit coupling. The free electrons' damping isn't calculated, but taken as 0.1 eV. The transitions between bands are smeared by 0.1 eV, and their lifetimes, which would smooth peaks and dips, are left out.", "A reflectance is a flat surface's at normal incidence, and the colour is that of its mirror reflection in daylight. They and ε are means over polarisations. The film is free-standing and has that mean ε, and the sunlight is AM1.5G. The sphere is far smaller than the wavelength, and a value for a range is a mean over photon energy.", "The lowest plasmon is taken as the first energy at which ε₁ rises through zero with an ε₂ under 2, or under 5 if that zero is sharp. The strongest peak of energy loss can lie far higher. Over 8 eV ε₁ often grazes zero, so the plasmon can be many eV wide, and another zero could have counted. Its energy hasn't been tested against measurement."], "values": {"unscreened_plasma_energy_of_free_electrons_eV": 4.89, "least_unscreened_plasma_energy_over_polarisations_eV": 4.6, "polarisation_of_plasmon_and_onset": "along c", "lowest_plasmon_eV": 11.52, "interband_onset_eV": null, "reflectance_percent": {"450 nm": 56, "550 nm": 64, "633 nm": 65, "650 nm": 65}, "permittivity_at_633_nm": {"ε1": -10, "ε2": 16}, "interband_ε2": {"0.5 eV": 96, "0.75 eV": 51, "1 eV": 39, "1.25 eV": 32, "1.5 eV": 23, "2 eV": 15, "3 eV": 8.4, "5 eV": 6.9}, "plasmonic_quality_−ε1/ε2_at_633_nm": 0.63, "colour_CIELAB": {"L*": 84, "a*": -1, "b*": 7, "C*": 7}, "sunlight_absorbed_by_an_opaque_piece_percent": 32, "daylight_through_a_10_nm_film_percent": 29, "width_of_hyperbolic_range_eV": 0.0, "absorption_of_a_small_sphere_in_water_um2_per_um3": {"400 to 700 nm": 21, "700 to 1350 nm": 4.8}, "mean_interband_ε2_from_800_to_2500_nm": 43}, "structure": {"cell": {"a": 12.297, "b": 6.941, "c": 5.711}, "sites": [["Pd", "4a", 0, 0, 0], ["Pd", "8e", 0.327, 0, 0], ["In", "4c", 0, 0.3487, 0.25], ["Sb", "8g", 0.1614, 0.8307, 0.25]], "relaxed_in": "r²SCAN", "starting_structure": "a calculated one from the Alexandria database"}, "ground_state": {"method": "r²SCAN", "program": "dft", "energy_above_hull_meV_per_atom": 0, "magnetic_order": "none"}, "notes_on_the_results": {"notes": ["The free electrons' plasma energy is 4.89 eV (4.9 along a, 4.6 along b and 5.2 along c). The plasmon is given for light polarised along c, where the crystal conducts best. That polarisation's ε₁ first rises through zero at 1.74 eV, but with an ε₂ of 13 that is too damped to count as a plasmon. The lowest zero that is sharp, or has little loss, is the plasmon at 11.52 eV.", "For light polarised along c, the ε₂ of the transitions between bands is already over 1 at 0.3 eV, the lowest energy that is looked at, so no onset is given. A clear window, in which it stays under 1 just above the plasmon, is looked for only where the plasmon lies under 5 eV.", "At 633 nm, by axis, ε is −16 + 15i along a, −15 + 17i along b and 0.93 + 16i along c. Depending on the polarisation, it reflects 74% along a, 72% along b and 49% along c, a contrast of 25 points.", "The absorption of a small sphere of it in water has no strong, clear peak between 0.5 and 5 eV, but rises to 72 μm² per μm³ by 5 eV. The sphere's plasmon needs ε₁ near −3.5 and a small ε₂.", "From 3.04 eV to 4.09 eV, ε₁ is negative for one polarisation and positive for another, and that is the widest of several such stretches. But to count as hyperbolic it has to be larger in size than ε₂ in both, and no such range is 0.05 eV wide. Within that stretch it comes nearest at 3.48 eV, where ε is −3.1 + 7.3i along a, −2.8 + 7.7i along b and 1.7 + 9.7i along c."]}, "run_times": {"this_property": ["r²SCAN single point with independent-particle optics (12 atoms, 240 k-points, 120-point k-mesh for the optics, 199 bands, k·p interpolation between the k-points): 3.0 min on 4 vCPUs (AMD EPYC)."]}}